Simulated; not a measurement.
{"material": "amorphous SiO₂/largely crystalline HfO₂ with an oxide layer of 75% Ca and 25% P", "family": "dipole layers between amorphous silica and largely crystalline hafnia", "design": {"dopant": "P", "codopant": "Ca", "share": 75}, "added_cations_1e14_per_cm2": {"Ca": 5.44, "P": 1.81}, "method": "Learned potentials made this structure. NEP89 quenched the two films, and PET-MAD relaxed them, and then, with every mass set to 25 u, melted the middle of the stack at 5000 K, held it at 3200 K for 4.5 ps, cooled it to 1400 K in 9 ps and then to 100 K, and relaxed it. r²SCAN at 500 eV (PAW, Γ point, dipole correction) then relaxed it for up to 12 steps, towards 0.12 eV/Å. Atoms tagged 0 stayed where the potentials put them, and those tagged 2 moved as one body. The undoped stacks' and crystalline oxides' values were calculated beforehand in the DFT code, with the same PAW files. A threshold shift is the vacuum step of a blank, which is the same stack with a layer of HfO₂, less this stack's. In trials with P alone, no chain of bonds joined the silica to the hafnia in 3 of 16 cells. The shift of such a cell is that of two separate faces with the oxide between them, and not of a bonded gate stack.", "check_against_measurements": "This method missed its check: for six elements, differences between mean shifts were 0.32 V off, where 0.25 was allowed and predicting no change gives 0.44. That supports a large change's direction, and not its size. The other quantities are unchecked. No measured shift was compared for Ca. No measured shift was compared for P.", "limits": "There is no silicon channel, gate metal or fixed charge, and the layer was put at the interface by hand. The potentials have no explicit long-range electrostatics. PET-MAD's energies favour large dipoles more than r²SCAN's do, so it probably exaggerates differences between layers. The slab's free faces can set its gap. The melt's height is fixed by an assumed volume for each oxide, which the added thickness mostly repeats.", "note": "This is one small glass. Its step scatters from glass to glass by 0.6 to 1.2 V, depending on the layer, so only the mean of many is a prediction. A state's shares are as the DFT code divides it among the atoms, and another division would give other shares.", "zero_of_the_shifts": "The blank only adds HfO₂ to HfO₂, which should shift nothing, yet its vacuum step lies 0.26 ± 0.05 V from that of the stack with no layer, for an unknown cause. So the zero of these shifts is unsure by about that much, and those from the blank were mostly more negative than the measured ones.", "threshold_shift_of_all_cells_V": {"mean": -0.69, "standard_error": 0.088, "cells": 128, "mean_from_the_stack_with_no_layer": -0.425}, "r2SCAN": {"vacuum_step_hafnia_less_silica_eV": -2.259, "slab_gap_eV": 4.035, "highest_filled_state_shares": {"O": 0.95, "Si": 0.04, "Hf": 0.0, "Ca": 0.01, "P": 0.0}, "lowest_empty_state_shares": {"O": 0.4, "Si": 0.0, "Hf": 0.6, "Ca": 0.0, "P": 0.0}, "threshold_shift_V": 0.615, "largest_force_left_eV_per_angstrom": 0.067, "dopants": {"Ca": {"effective_coordination_number": 5.03, "oxygen_bond_angstrom": 2.355, "share_of_its_oxygens_on_Si": 0.43, "share_of_its_oxygens_on_Hf": 0.43}, "P": {"effective_coordination_number": 3.97, "oxygen_bond_angstrom": 1.545, "share_of_its_oxygens_on_Si": 0.0, "share_of_its_oxygens_on_Hf": 0.62}}, "Si_O_Si_bridges": 46, "oxygens_on_one_Si": 5, "O_O_bonds": 0}, "structure_from_the_learned_potentials": {"cell_angstrom": [10.5, 10.5, 29.0], "elements": "O Si Si O O Si Si O O Si O O Si O O O O O Si O O O O O O O O O Si O O Si O O O Si Si O O O Si O O O Si O O Si O O Si Si Si O Si O O O O Si O O Si Si Si O Si Si O O O O O O Hf O Hf Hf O O O O Hf Hf O Hf O O O O O O Hf Hf O O Hf Hf O O Hf O O Hf Hf O O O O Hf Hf O O Hf O O Hf O O O O O Hf O O Hf O Hf O Hf O O O O Hf O O O Hf O O O O Hf O Ca Ca O P Ca O Ca Ca O O O Ca O O O O P O", "tags": "0111010000010110100011110101010100000000111101111010001110010101110110011122112221212211122212112211221222211112112111221212121112222212112211211111111111111111111", "positions_angstrom": [[0.079, 10.281, 7.651], [8.989, 2.076, 10.979], [7.227, 5.746, 10.703], [0.972, 3.712, 9.791], [1.404, 2.57, 7.447], [6.816, 3.317, 9.099], [5.028, 10.358, 7.015], [2.867, 2.865, 5.337], [10.083, 4.404, 7.671], [9.795, 4.608, 6.059], [2.537, 8.238, 8.419], [8.187, 2.823, 9.782], [1.362, 2.436, 5.826], [9.085, 8.882, 11.745], [4.394, 0.408, 10.872], [9.0, 10.304, 5.492], [5.766, 5.974, 11.504], [5.268, 10.115, 8.594], [1.043, 3.939, 8.247], [8.203, 4.44, 5.708], [8.705, 9.131, 9.092], [7.685, 7.203, 10.256], [1.911, 2.188, 12.731], [0.745, 8.967, 10.207], [4.459, 1.349, 6.712], [0.624, 10.206, 12.689], [0.972, 0.906, 5.435], [4.655, 8.19, 10.366], [0.024, 10.211, 6.013], [1.389, 4.756, 12.076], [4.045, 9.175, 6.482], [4.417, 2.067, 10.978], [6.815, 3.069, 7.491], [0.403, 8.743, 5.492], [2.076, 5.134, 7.852], [9.358, 0.05, 8.703], [3.682, 5.298, 8.074], [0.218, 3.483, 5.299], [10.279, 6.094, 5.609], [7.656, 1.917, 5.372], [4.439, 6.634, 10.808], [0.776, 7.484, 12.399], [2.973, 2.727, 10.622], [4.808, 2.466, 12.489], [0.621, 7.326, 6.232], [4.014, 5.602, 9.63], [8.186, 4.991, 11.711], [5.225, 9.713, 10.158], [6.733, 9.653, 10.789], [2.228, 7.192, 6.022], [0.214, 8.924, 11.763], [4.264, 2.882, 6.183], [7.805, 0.562, 6.237], [8.265, 0.832, 7.782], [0.985, 1.098, 13.549], [5.56, 2.633, 9.912], [6.812, 4.925, 9.359], [6.435, 10.212, 6.233], [4.238, 3.925, 7.44], [1.66, 6.308, 11.621], [4.31, 6.599, 7.32], [1.268, 6.5, 10.06], [3.308, 7.849, 7.03], [1.481, 3.181, 11.284], [1.133, 7.805, 9.1], [9.614, 0.8, 10.114], [7.058, 3.302, 5.92], [8.038, 8.736, 10.5], [3.229, 6.622, 11.887], [5.545, 3.432, 5.303], [0.199, 7.421, 7.817], [8.026, 1.919, 12.265], [9.711, 7.297, 20.01], [6.9, 4.593, 16.95], [4.198, 3.713, 22.176], [0.316, 3.716, 23.65], [5.955, 8.894, 19.491], [3.204, 7.368, 18.166], [5.613, 5.468, 21.693], [3.083, 5.463, 21.888], [2.757, 0.212, 23.698], [9.203, 5.412, 18.348], [6.861, 1.962, 23.276], [0.394, 5.355, 19.548], [8.335, 5.463, 21.888], [6.862, 8.962, 23.276], [1.826, 0.214, 19.987], [1.837, 0.657, 14.874], [6.934, 6.937, 19.315], [8.007, 7.212, 23.7], [5.566, 3.716, 23.648], [5.61, 1.966, 21.69], [3.2, 3.548, 18.029], [1.612, 8.961, 23.278], [9.06, 0.077, 16.217], [4.481, 1.89, 18.071], [1.612, 5.462, 23.278], [4.199, 7.213, 22.177], [9.902, 9.028, 18.132], [0.624, 5.2, 15.078], [1.612, 1.962, 23.276], [0.316, 0.216, 23.649], [1.937, 1.763, 17.987], [9.449, 3.713, 22.176], [9.448, 7.215, 22.176], [0.315, 7.218, 23.652], [0.361, 1.967, 21.692], [8.754, 3.326, 16.075], [9.764, 0.235, 19.986], [8.683, 7.371, 18.228], [5.571, 5.406, 19.59], [3.084, 8.962, 21.888], [4.117, 5.498, 18.088], [8.397, 3.539, 18.244], [8.007, 0.212, 23.698], [6.979, 0.137, 19.761], [8.516, 0.211, 18.147], [4.439, 3.663, 20.009], [2.757, 7.21, 23.7], [3.084, 1.965, 21.887], [7.369, 8.943, 17.934], [8.334, 8.964, 21.888], [3.232, 0.238, 18.516], [2.758, 3.712, 23.701], [1.687, 7.095, 19.44], [9.448, 0.214, 22.175], [4.501, 0.199, 20.063], [5.894, 1.918, 19.554], [6.916, 3.817, 19.609], [4.197, 0.214, 22.175], [5.565, 0.217, 23.649], [0.363, 5.468, 21.693], [8.334, 1.964, 21.886], [5.565, 7.216, 23.651], [0.687, 9.012, 19.635], [0.362, 8.966, 21.692], [9.706, 3.64, 20.056], [4.497, 8.995, 18.051], [6.862, 5.462, 23.278], [5.612, 8.966, 21.693], [4.444, 7.245, 20.002], [9.84, 2.037, 18.075], [8.008, 3.712, 23.7], [0.632, 1.958, 19.618], [1.722, 3.782, 19.553], [9.79, 4.432, 13.28], [6.567, 3.751, 12.756], [1.098, 5.092, 17.52], [7.406, 4.008, 15.615], [8.193, 1.224, 14.512], [2.121, 6.978, 16.334], [0.503, 9.356, 16.096], [3.676, 2.231, 14.413], [7.726, 4.979, 14.489], [6.494, 2.902, 14.999], [10.151, 7.038, 16.535], [0.651, 2.686, 16.129], [2.923, 3.421, 16.127], [10.239, 1.947, 14.148], [10.345, 2.756, 11.599], [1.999, 9.19, 17.929], [0.852, 6.06, 16.298], [7.249, 1.844, 17.989]]}, "structure_after_r2SCAN": {"cell_angstrom": [10.5, 10.5, 29.0], "elements": "O Si Si O O Si Si O O Si O O Si O O O O O Si O O O O O O O O O Si O O Si O O O Si Si O O O Si O O O Si O O Si O O Si Si Si O Si O O O O Si O O Si Si Si O Si Si O O O O O O Hf O Hf Hf O O O O Hf Hf O Hf O O O O O O Hf Hf O O Hf Hf O O Hf O O Hf Hf O O O O Hf Hf O O Hf O O Hf O O O O O Hf O O Hf O Hf O Hf O O O O Hf O O O Hf O O O O Hf O Ca Ca O P Ca O Ca Ca O O O Ca O O O O P O", "tags": "0111010000010110100011110101010100000000111101111010001110010101110110011122112221212211122212112211221222211112112111221212121112222212112211211111111111111111111", "positions_angstrom": [[0.079, 10.281, 7.651], [8.992, 2.036, 10.957], [7.187, 5.721, 10.703], [0.945, 3.644, 9.774], [1.404, 2.57, 7.447], [6.806, 3.265, 9.094], [5.028, 10.358, 7.015], [2.867, 2.865, 5.337], [10.083, 4.404, 7.671], [9.795, 4.608, 6.059], [2.537, 8.238, 8.419], [8.184, 2.789, 9.777], [1.362, 2.436, 5.826], [9.037, 8.744, 11.718], [4.365, 0.338, 10.873], [9.0, 10.304, 5.492], [5.746, 5.989, 11.519], [5.268, 10.115, 8.594], [1.043, 3.939, 8.247], [8.203, 4.44, 5.708], [8.688, 9.13, 9.075], [7.649, 7.146, 10.163], [1.911, 1.944, 12.589], [0.709, 8.846, 10.199], [4.459, 1.349, 6.712], [0.643, 9.934, 12.663], [0.972, 0.906, 5.435], [4.613, 8.16, 10.35], [0.024, 10.211, 6.013], [1.449, 4.617, 12.041], [4.045, 9.175, 6.482], [4.397, 1.995, 10.9], [6.815, 3.069, 7.491], [0.403, 8.743, 5.492], [2.076, 5.134, 7.852], [9.358, 0.05, 8.703], [3.682, 5.298, 8.074], [0.218, 3.483, 5.299], [10.279, 6.094, 5.609], [7.656, 1.917, 5.372], [4.414, 6.614, 10.808], [0.688, 7.27, 12.374], [2.966, 2.656, 10.528], [4.791, 2.423, 12.394], [0.621, 7.326, 6.232], [4.01, 5.572, 9.634], [8.144, 4.98, 11.723], [5.205, 9.667, 10.139], [6.708, 9.582, 10.781], [2.228, 7.192, 6.022], [0.164, 8.713, 11.726], [4.264, 2.882, 6.183], [7.805, 0.562, 6.237], [8.265, 0.832, 7.782], [1.039, 0.84, 13.438], [5.558, 2.519, 9.845], [6.75, 4.856, 9.402], [6.435, 10.212, 6.233], [4.238, 3.925, 7.44], [1.659, 6.168, 11.587], [4.31, 6.599, 7.32], [1.3, 6.41, 10.027], [3.308, 7.849, 7.03], [1.488, 3.07, 11.236], [1.154, 7.73, 9.086], [9.633, 0.764, 10.123], [7.058, 3.302, 5.92], [8.006, 8.67, 10.448], [3.198, 6.587, 11.884], [5.545, 3.432, 5.303], [0.199, 7.421, 7.817], [8.033, 1.885, 12.248], [9.775, 6.716, 19.735], [6.869, 4.115, 16.929], [4.27, 3.09, 21.908], [0.388, 3.093, 23.382], [6.009, 8.274, 19.227], [3.276, 6.762, 17.915], [5.685, 4.845, 21.425], [3.156, 4.84, 21.62], [2.83, -0.411, 23.431], [9.276, 4.821, 18.106], [6.934, 1.339, 23.008], [0.467, 4.771, 19.298], [8.407, 4.84, 21.62], [6.934, 8.338, 23.008], [1.889, -0.4, 19.721], [1.932, 0.388, 14.727], [7.013, 6.34, 19.086], [8.079, 6.588, 23.432], [5.639, 3.093, 23.38], [5.683, 1.343, 21.423], [3.285, 2.947, 17.85], [1.685, 8.337, 23.01], [9.046, -0.475, 15.945], [4.551, 1.264, 17.797], [1.684, 4.839, 23.011], [4.271, 6.59, 21.909], [9.95, 8.457, 17.845], [0.711, 4.63, 14.885], [1.684, 1.339, 23.008], [0.389, -0.407, 23.382], [2.009, 1.187, 17.755], [9.522, 3.09, 21.908], [9.521, 6.591, 21.908], [0.388, 6.594, 23.384], [0.434, 1.344, 21.425], [8.689, 2.876, 15.913], [9.823, -0.369, 19.719], [8.745, 6.779, 17.962], [5.679, 4.796, 19.304], [3.157, 8.339, 21.62], [4.181, 4.904, 17.864], [8.455, 2.949, 18.079], [8.08, -0.412, 23.431], [7.033, -0.479, 19.488], [8.554, -0.388, 17.877], [4.512, 3.048, 19.737], [2.829, 6.587, 23.433], [3.156, 1.342, 21.619], [7.419, 8.329, 17.675], [8.406, 8.34, 21.62], [3.282, -0.369, 18.246], [2.83, 3.089, 23.434], [1.756, 6.508, 19.196], [9.52, -0.409, 21.907], [4.558, -0.42, 19.794], [5.945, 1.296, 19.294], [6.989, 3.18, 19.451], [4.27, -0.41, 21.907], [5.638, -0.406, 23.381], [0.436, 4.844, 21.426], [8.407, 1.341, 21.618], [5.638, 6.593, 23.384], [0.739, 8.415, 19.353], [0.435, 8.343, 21.424], [9.772, 3.028, 19.802], [4.556, 8.376, 17.789], [6.935, 4.839, 23.01], [5.685, 8.343, 21.425], [4.522, 6.632, 19.746], [9.894, 1.451, 17.809], [8.08, 3.089, 23.433], [0.689, 1.347, 19.35], [1.769, 3.187, 19.322], [9.728, 4.246, 13.196], [6.543, 3.642, 12.695], [1.173, 4.555, 17.305], [7.343, 3.609, 15.546], [8.222, 0.92, 14.375], [2.237, 6.39, 16.074], [0.515, 8.875, 15.803], [3.774, 1.869, 14.271], [7.662, 4.673, 14.509], [6.415, 2.563, 14.882], [10.258, 6.486, 16.295], [0.741, 2.296, 15.951], [3.003, 2.972, 15.964], [10.264, 1.61, 14.046], [10.333, 2.715, 11.584], [2.046, 8.592, 17.651], [0.958, 5.514, 16.077], [7.305, 1.266, 17.751]]}, "run_times": ["melt and quench of 2 cells with the learned potential PET-MAD, 64 runs (163 atoms): 2,156 to 5,299 s each on 4 vCPUs (AMD EPYC, Intel Xeon).", "r²SCAN relaxation, 128 runs (163 atoms): 114 to 1,486 s each on 16 vCPUs (AMD EPYC, Intel Xeon).", "HSE06 single point, 4 runs (163 atoms): 415 to 686 s each on 16 vCPUs (AMD EPYC, Intel Xeon)."]}